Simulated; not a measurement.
{"formula": "Hf2Co2Ir2InAl", "space_group": "P-4m2", "property": "magnetic moments under pressure", "method": {"name": "r²SCAN, from cells of slightly less and more volume with the shape and atoms relaxed, at 0 K", "program": "dft", "known_error": "In our tests of r²SCAN on three strongly magnetic metals, the net moment's fall with pressure was within 12% of the measured one in two of them, but three times too small in YFe₂, and in 29 crystals whose d ln m/d ln V was 1 or more, another meta-GGA found no magnetic order in half, and typically differed by a factor of two in the rest."}, "notes": ["The values leave out spin–orbit coupling.", "The remaining notes are on the crystal's structure and ground state.", "r²SCAN can give a metal moments that are too large, or that the real one lacks, and can choose the wrong order."], "structure": {"cell": {"a": 4.438, "c": 6.317}, "sites": [["Hf", "1a", 0, 0, 0], ["Hf", "1c", 0.5, 0.5, 0.5], ["Co", "2g", 0, 0.5, 0.2595], ["Ir", "2g", 0, 0.5, 0.7378], ["In", "1b", 0.5, 0.5, 0], ["Al", "1d", 0, 0, 0.5]], "relaxed_in": "r²SCAN", "starting_structure": "a calculated one from the Open Quantum Materials Database"}, "values": {"log_moment_slope_with_log_volume": 1.07, "hydrostatic_bulk_modulus_GPa": 189}, "ground_state": {"method": "r²SCAN", "program": "dft", "energy_above_hull_meV_per_atom": 0, "magnetic_order": "antiferromagnetic"}, "notes_on_the_results": {"notes": ["With 2% less and more volume (steps of 0.02 in ln V), and the shape and atoms relaxed, in the same magnetic order, the pressure changes by +3.95 and −3.61 GPa, which is a bulk modulus of 189 GPa. Each 1% of volume changes a by 0.33% and c by 0.34%.", "The integral of the spin density's size, which is 0.49 μB per atom, changes by −2.16% when squeezed and by +2.14% when stretched, so d ln m/d ln V is 1.07."]}, "run_times": {"this_property": ["r²SCAN relaxation in a fixed cell, 5 runs (8 atoms, 720 k-points, spin-polarised): from 20 s (1 step) to 58 s (2 steps) on 16 vCPUs, summing to 2.7 min."]}}